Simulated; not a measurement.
{"formula": "TaC", "space_group": "Fm-3m", "property": "the elastic constants, and the bulk, shear and Young's moduli", "method": {"name": "small strains, starting from the crystal as relaxed in r²SCAN+rVV10", "program": "our DFT code", "run_in": "r²SCAN+rVV10", "as_run": ["Our DFT code strained the relaxed crystal, in r²SCAN+rVV10."], "in_general": "The cell is strained slightly along each independent direction, its atoms are relaxed, and the elastic constants are read from the stresses, in the ground state's own method and magnetic order. The moduli are Hill's means for a dense polycrystal at 0 K. They say how a perfect crystal gives at first, and nothing of when it yields or breaks. Our DFT code, VASP or ABINIT gives the forces and stresses, and our own scripts fit the constants to them. Outside our DFT code they also relax the atoms, and they correct VASP's stress for its cutoff."}, "notes": ["Our DFT code strained the relaxed crystal, in r²SCAN+rVV10."], "structure": {"cell": {"a": 4.454}, "sites": [["Ta", "4a", 0, 0, 0], ["C", "4b", 0.5, 0.5, 0.5]], "relaxed_in": "r²SCAN+rVV10", "starting_structure": "a measured one from the Crystallography Open Database"}, "values": {"bulk_modulus_in_GPa": 346, "shear_modulus_in_GPa": 236, "Young's_modulus_in_GPa": 576}, "notes_on_the_results": {"notes": ["Elastic constants in GPa (atoms relaxed under strains of about 2%): C₁₁ = 771, C₁₂ = 134, C₄₄ = 192.", "A polycrystal, by Hill's mean: bulk modulus 346 GPa, shear modulus 236 GPa, Young's modulus 576 GPa, Poisson's ratio 0.22."]}, "run_times": {"this_calculation": ["Our DFT code, r²SCAN+rVV10 relaxation in a fixed cell for the elastic constants, 2 runs (2 atoms, 26×26×26 k-mesh, 1 step): 7 to 16 s each on 16 vCPUs (AMD EPYC)."]}}